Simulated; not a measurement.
{"material": "A free film of tetragonal (P4₂/nmc) Hf0.5Zr0.5O2 with (001) faces, 6 layers of cations thick, at its crystal's own lattice, with 1 × (O replaced by 2 Cl) on each face of the cell", "series": ["A free film of tetragonal (P4₂/nmc) Hf0.5Zr0.5O2 with (001) faces, 6 layers of cations thick, at its crystal's own lattice, with both faces ended alike. What changes is the ending.", "A free film of a compound in the phase tetragonal (P4₂/nmc) with (001) faces, 6 layers of cations thick, at its crystal's own lattice, with 1 × (O replaced by 2 Cl) on each face of the cell. What changes is the compound.", "A free film of Hf0.5Zr0.5O2 with faces that come from the fluorite cube's {100}, 6 layers of cations thick, at its crystal's own lattice, with 1 × (O replaced by 2 Cl) on each face of the cell. What changes is the phase and its face."], "method": "Plane-wave PAW DFT in VASP 6.6.1, with static nuclei and a 600 eV cutoff, on a neutral periodic film of Zr6Hf6O22Cl4 with 14 Å of vacuum and a dipole correction. It was cut from the crystal's r²SCAN+rVV10 structure (indexed on a cell of 3.580, 3.580 and 5.181 Å at 90.0°, 90.0° and 90.0°), with a face of 5.063 × 5.063 Å at 90.0°. Hf and Zr fill alternate planes, which cross the film. Energies are on a 2×2 k-mesh that is shifted off Γ. Levels are on a 2×2 one with Γ, which can miss a band's edge, and so are HSE06's energies, as differences from r²SCAN+rVV10's. One-shot HSE06 is HSE06's energy and levels on r²SCAN+rVV10's orbitals, without self-consistency. There is no vibrational energy, substrate or electrode. The learned potential PET-MAD, with an electrostatic term of ours, relaxed 486 arrangements of a face on 1 cut of the crystal, with the inside held, and then 85 whole films. It also relaxed 5 starts made from the forms that like films take at another thickness or strain, in a smaller cell or in a like compound, or from its own with Hf and Zr exchanged. This film comes from such a start. With steps from PET-MAD, r²SCAN+rVV10 relaxed 5 structures, and this is the lowest that keeps the phase. The others ended +0.00, -0.47, -2.42 and -2.42 eV from it. One that only DFT keeps may have little or no barrier against leaving its phase. No larger cell was searched, and no other phase unless this film or a like one fell into it. Every atom was free, with no symmetry. The other functionals' values are single points on that structure and on its crystal's. By our own marks, a film keeps its phase if at most a twentieth of its middle layers' bonds break, as few are new, and as vectors they lie within 0.3 Å of the crystal's on average, and keep 40% of the differences between their lengths. A bond that moves by over 1.2 Å counts as broken.", "known_errors": ["We have no measured energy for this sort of ending.", "The crystals' ionisation energies in HSE06, one-shot or self-consistent, against 9 from photoemission on oxides and GaN: 7% off on average (our mark is 10%), and 3 are too large in size; the changes between them are 71% off (mark 50%), and 24 of 27 go the right way. This missed our marks.", "A search with twice the effort, from another seed, found a lower form, by over 0.02 J/m², in 3 of 34 films with an ending or moved ions that keep their phase. The largest gain was 0.09 J/m², or 8% of their mean surface energy.", "The records give the forms so found, but a film with no such start may have missed as much.", "In PBEsol, Quantum ESPRESSO's energies for each area differ from VASP's by 1.1% on average, in 82 of our bare films.", "On average over the 306 of our bare Hf0.5Zr0.5O2 films that had both, one-shot HSE06 differs from self-consistent HSE06 by 0.2% in the energy for each area, +0.05 eV (+0.6%) in the ionisation energy and +0.13 eV (+2.4%) in the gap."], "doubts": ["Some of these results are doubtful; see the notes after them."], "thickness_at_the_crystal's_density_nm": 1.55, "r²SCAN+rVV10_phase": "Of the 48 bonds that its middle has as cut, it has broken 2, and it has made 0 new. As vectors they lie 0.19 Å from the crystal's, and have 88% of the differences between their lengths. The coordination there is 6.9. So it keeps its phase. It is only metastable, as another film that was found lies 2.42 eV a cell (202 meV per cation) lower in r²SCAN+rVV10, at the same lattice. Of the 48 bonds that that one's middle has as cut, it has broken 6, and it has made 0 new. As vectors they lie 0.77 Å from the crystal's, and have 177% of the differences between their lengths. The coordination there is 6.7. So it has left its phase, as it was cut. Of the compound's crystals that we calculated, each turned and strained to fit, the nearest to its middle is monoclinic (P2₁/c), with the atoms a root-mean-square 0.12 Å off, and the next is polar orthorhombic (Pca2₁), at 0.39 Å.", "energies": {"about": "The film's energy over that of its crystal and the gases, for the area of its two faces, so it's their mean. The cell takes up 4 HCl and gives off 2 H2O, as free molecules at 0 K.", "surface_energy_J_per_m2": {"spread_as_percent_of_the_main_value": 19}, "the_compound's_usual_phase": "monoclinic (P2₁/c)", "the_film's_energy_over_that_phase's_crystal_and_the_gases_meV_per_cation": {"r²SCAN+rVV10": 467.4, "r²SCAN": 464.9, "PBEsol": 415.9, "LDA": 386.4, "one-shot HSE06": 455.2, "HSE06": 451.8}, "its_own_crystal's_part_of_that_meV_per_cation": {"r²SCAN+rVV10": 94.5, "r²SCAN": 113.7, "PBEsol": 106.7, "LDA": 84.5, "one-shot HSE06": 125.5, "HSE06": 124.3}, "coverage": "3.90 × (O replaced by 2 Cl) per nm²", "energy_of_the_change_from_the_bare_film_eV": {"for": "each (O replaced by 2 Cl)", "r²SCAN+rVV10": -0.487, "r²SCAN": -0.176, "PBEsol": -0.376, "LDA": -0.915, "one-shot HSE06": -0.098, "HSE06": -0.113, "methods_agree_on_the_sign": "yes"}}, "r²SCAN+rVV10_stress": {"about": "The film's stress beyond its crystal's, as the mean of its two faces. It's positive where a face would shrink, and x is along the cell's first axis.", "surface_stress_N_per_m": {"xx": -5.3, "yy": -5.81, "xy": 0.4}}, "levels_eV": {"the_top's_vacuum_over_the_bottom's": {"r²SCAN+rVV10": 0.0, "r²SCAN": 0.0, "PBEsol": 0.0, "LDA": 0.0, "HSE06": 0.0}, "about_the_edges": "Against the vacuum beside each face. The film's own edges are its last filled and first empty levels, wherever in the film they lie. The crystal's edges are those of the bulk, placed by the mean potential at the middle layers' cations, so they leave out surface states and confinement.", "the_film's_own_edges": {"r²SCAN+rVV10": {"top": {"ionisation_energy": 7.94, "electron_affinity": 4.44}, "bottom": {"ionisation_energy": 7.95, "electron_affinity": 4.44}, "gap": 3.51}, "one-shot HSE06": {"top": {"ionisation_energy": 8.59, "electron_affinity": 4.01}, "bottom": {"ionisation_energy": 8.59, "electron_affinity": 4.02}, "gap": 4.58}, "HSE06": {"top": {"ionisation_energy": 8.56, "electron_affinity": 4.1}, "bottom": {"ionisation_energy": 8.57, "electron_affinity": 4.11}, "gap": 4.46}}, "the_crystal's_edges": {"r²SCAN+rVV10": {"top": {"ionisation_energy": 9.28, "electron_affinity": 4.47}, "bottom": {"ionisation_energy": 9.28, "electron_affinity": 4.47}, "gap": 4.81}, "one-shot HSE06": {"top": {"ionisation_energy": 9.99, "electron_affinity": 3.95}, "bottom": {"ionisation_energy": 9.99, "electron_affinity": 3.96}, "gap": 6.03}, "HSE06": {"top": {"ionisation_energy": 10.01, "electron_affinity": 4.07}, "bottom": {"ionisation_energy": 10.02, "electron_affinity": 4.08}, "gap": 5.94}}, "change_in_the_crystal's_ionisation_energy_from_the_bare_film_as_the_faces'_mean": {"r²SCAN+rVV10": 1.06, "one-shot HSE06": 1.06, "HSE06": 1.08, "methods_agree_on_the_sign": "yes"}}, "r²SCAN+rVV10_structure": {"about": "Coordinations are Hoppe's effective ones, with their weighted bond lengths. An anion's charge is Bader's, with its hydrogens'. A face's anions are those down to 1.2 Å under its outer layer of cations.", "space_group_within_0.05_A": "Pc", "its_cut_leaves_two_like_faces": true, "the_crystal": {"coordination": 6.7, "bond_A": 2.15, "bader_charge_e": 2.68, "anions": ["8 O on 4 cations at 2.22 Å, -1.34 e"]}, "layers_of_cations_from_the_top": {"coordination": [5.8, 7.1, 6.9, 6.9, 7.1, 5.8], "bond_A": [2.181, 2.154, 2.158, 2.159, 2.154, 2.181], "bader_charge_e": [2.55, 2.68, 2.68, 2.68, 2.68, 2.55]}, "spacings_between_them_A": [2.496, 2.606, 2.568, 2.606, 2.496], "their_changes_from_the_crystal's_percent": [-3.6, 0.6, -0.8, 0.6, -3.6], "each_face's_anions_and_any_foreign_ones_inside": {"top": ["2 Cl on 2 cations at 2.61 Å, -0.65 e", "1 O on 2 cations at 1.88 Å, -1.12 e", "2 O on 4 cations at 2.19 Å, -1.35 e"], "bottom": ["2 Cl on 2 cations at 2.61 Å, -0.65 e", "1 O on 2 cations at 1.88 Å, -1.12 e", "2 O on 4 cations at 2.19 Å, -1.35 e"]}, "cell_A": [[5.063, 0.0, 0.0], [0.0, 5.063, 0.0], [0.0, 0.0, 30.6]], "fractional_positions": {"Cl": "0.7836 0.7929 0.7712; 0.3006 0.1931 0.7687; 0.3031 0.6934 0.2313; 0.7859 0.2933 0.2288", "O": "0.8110 0.3150 0.7356; 0.7456 0.7666 0.6746; 0.2630 0.2634 0.6736; 0.2453 0.7635 0.6680; 0.7570 0.2537 0.6563; 0.7321 0.7075 0.5924; 0.2045 0.2493 0.5909; 0.2369 0.7530 0.5798; 0.6906 0.1950 0.5724; 0.7308 0.7522 0.5085; 0.2295 0.2342 0.5057; 0.2294 0.7343 0.4942; 0.7315 0.2522 0.4916; 0.6925 0.6959 0.4276; 0.2396 0.2529 0.4202; 0.2063 0.7490 0.4091; 0.7354 0.2087 0.4077; 0.7594 0.7538 0.3437; 0.2476 0.2636 0.3320; 0.2654 0.7635 0.3263; 0.7479 0.2667 0.3254; 0.8137 0.8155 0.2644", "Zr": "0.5285 0.4898 0.7101; 0.4915 0.9999 0.6246; 0.4844 0.4916 0.5417; 0.4854 0.9910 0.4584; 0.4937 0.5001 0.3754; 0.5309 0.9900 0.2899", "Hf": "0.9883 0.0302 0.7073; 0.0147 0.5231 0.6297; 0.9866 0.9931 0.5422; 0.9876 0.4919 0.4577; 0.0170 0.0233 0.3704; 0.9906 0.5303 0.2927"}}, "notes_on_the_results": {"doubts": ["Any faces with which it leaves its phase are passed over, so its faces needn't be those that it has at other thicknesses.", "The bare film that its change counts from is only metastable, 0.13 J/m² over one that has left the phase, in r²SCAN+rVV10.", "No barrier towards the lower film was calculated, so this one may only rest on a shoulder on the way there."]}, "run_times": ["a crystal's r²SCAN+rVV10 relaxation in VASP, with steps from PET-MAD, 6 runs (12 to 24 atoms): 246 to 776 s each on 16 vCPUs (AMD EPYC, Intel Xeon).", "a search of the faces with the learned potential PET-MAD, 5 runs (36 to 38 atoms): 169 to 476 s each on 16 vCPUs (AMD EPYC, Intel Xeon).", "a film's r²SCAN+rVV10 relaxation in VASP, with steps from PET-MAD, 8 runs (36 to 38 atoms): 453 to 2,127 s each on 16 vCPUs (AMD EPYC, Intel Xeon).", "relaxations with the learned potential PET-MAD, 5 runs (36 to 38 atoms): 46 to 55 s each on 8 vCPUs (AMD EPYC, Intel Xeon).", "a film's single points in VASP, in r²SCAN+rVV10, r²SCAN, PBEsol and the LDA, with Bader's charges by critic2, 2 runs (36 to 38 atoms): 443 to 759 s each on 16 vCPUs (AMD EPYC, Intel Xeon).", "a film's one-shot HSE06 single point in VASP, after one in r²SCAN+rVV10, 2 runs (36 to 38 atoms): 294 to 407 s each on 16 vCPUs (Intel Xeon).", "a film's HSE06 single point in VASP, after one in r²SCAN+rVV10, 2 runs (36 to 38 atoms): 1,664 to 2,153 s each on 32 vCPUs (AMD EPYC, Intel Xeon).", "a crystal's single points in VASP, in r²SCAN+rVV10, r²SCAN, PBEsol and the LDA, with Bader's charges by critic2 (12 atoms): 248 s on 8 vCPUs (AMD EPYC).", "a crystal's one-shot HSE06 single point in VASP, after one in r²SCAN+rVV10, 3 runs (12 atoms): 81 to 210 s each on 8 vCPUs (AMD EPYC, Intel Xeon).", "a crystal's HSE06 single point in VASP, after one in r²SCAN+rVV10 (12 atoms): 675 s on 16 vCPUs (Intel Xeon).", "a crystal's single points in VASP, in r²SCAN+rVV10, r²SCAN, PBEsol and the LDA, with Bader's charges by critic2, 2 runs (12 atoms): 173 to 322 s each on 16 vCPUs (AMD EPYC).", "a crystal's HSE06 single point in VASP, after one in r²SCAN+rVV10, 2 runs (12 atoms): 929 to 1,225 s each on 32 vCPUs (AMD EPYC).", "a molecule's r²SCAN+rVV10 relaxation in VASP, and its single points in the other functionals, 2 runs (2 to 3 atoms): 239 to 457 s each on 16 vCPUs (AMD EPYC)."]}